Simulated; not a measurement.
{"formula": "Na2LiGaAs2", "space_group": "Cmce", "property": "relaxed structure and formation energy", "method": {"name": "r²SCAN", "program": "dft", "known_error": "On compounds other than oxides and halides in our tests, it missed measured formation enthalpies by 0.06 eV per atom and volumes by 1.6% on average. Its competing phases and elements may have used any of our builds. Put on one zero, their energies agreed within 0.13 meV per atom in nine of ten, but about one magnetic run in fifty ended in another state."}, "notes": ["A learned potential took the relaxation's first steps, and DFT finished it. No distortion of lower symmetry was looked for, except any that an order of spins or orbitals brings, so the crystal may be unstable against one.", "The hull is built from a list of measured and predicted phases of these elements, in the same method. Most of those were relaxed by a learned potential and then loosely by DFT, which in a few left the potential's cell as it was.", "A label such as Na1 counts that element's sites, in the structure's order.", "Our list of phases has no other structure of this formula, so none was compared.", "The gap in r²SCAN is typically 20 to 30% too narrow, by our tests."], "values": {"formation_energy_eV_per_atom": -0.692, "energy_above_hull_meV_per_atom": 0, "cohesive_energy_eV_per_atom": 2.74, "band_gap_eV": 1.33, "gap_is_direct": true, "least_direct_gap_eV": 1.33, "density_g_per_cm3": 3.67, "volume_Å3_per_atom": 20.54, "magnetic_order": "none", "dimensions_of_bonding": 3, "is_polar": false, "nearest_neighbours_Å": {"Ga–As": 2.52, "Li–As": 2.62, "Na–As": 3.01}, "neighbours": {"Na1": "5 As (1 at 3.01, 2 at 3.10 and 2 at 3.17 Å) and 2 Ga at 3.21 Å", "Na2": "5 As at 3.04 to 3.16 Å and 2 Li at 3.13 Å", "Li": "4 As (2 at 2.62 and 2 at 2.65 Å), 1 Li at 2.87 Å and 3 Ga (2 at 2.94 and 1 at 2.99 Å) [LiAs₄ tetrahedron, angles 106 to 114°]", "Ga": "4 As (2 at 2.52 and 2 at 2.53 Å), 3 Li (2 at 2.94 and 1 at 2.99 Å), 1 Ga at 3.16 Å and 2 Na at 3.21 Å [GaAs₄ tetrahedron, angles 102 to 114°]", "As1": "2 Ga at 2.53 Å, 2 Li at 2.62 Å and 5 Na (1 at 3.01, 2 at 3.10 and 2 at 3.16 Å)", "As2": "2 Ga at 2.52 Å, 2 Li at 2.65 Å and 5 Na at 3.04 to 3.17 Å"}, "shortest_distances_of_other_pairs_Å": {"Na–Na": 3.57}, "lowest_mixture_of_other_formulas": [{"formula": "Na6GaAs3", "space_group": "P-1", "share_of_atoms": 0.444, "formation_energy_eV_per_atom": -0.589, "structure_is_from": "the Materials Project"}, {"formula": "Li3GaAs2", "space_group": "I-42d", "share_of_atoms": 0.333, "formation_energy_eV_per_atom": -0.729, "structure_is_from": "our own calculations"}, {"formula": "Na2Ga2As3", "space_group": "P2_1/c", "share_of_atoms": 0.156, "formation_energy_eV_per_atom": -0.529, "structure_is_from": "the Materials Project"}, {"formula": "NaGaAs", "space_group": "C2/m", "share_of_atoms": 0.067, "formation_energy_eV_per_atom": -0.507, "structure_is_by_analogy": true}], "energy_above_that_mixture_meV_per_atom": -71}, "measured": ["Measured at an unlisted temperature: a = 12.051 Å, b = 14.034 Å and c = 5.908 Å (Zeitschrift für Kristallographie 210, 877, 1995; COD 8103903). The relaxed volume is 1.3% smaller. In the measured cell, the relaxed fractional coordinates put every atom within 0.03 Å of its measured place.", "Measured: volume 20.82 Å³/atom (diffraction)."], "structure": {"cell": {"a": 12.007, "b": 13.967, "c": 5.879}, "sites": [["Na", "8e", 0.25, 0.1774, 0.25], ["Na", "8f", 0, 0.1758, 0.7204], ["Li", "8d", 0.3805, 0, 0], ["Ga", "8d", 0.1317, 0, 0], ["As", "8e", 0.25, 0.3931, 0.25], ["As", "8f", 0, 0.1065, 0.2176]], "relaxed_in": "r²SCAN", "before_relaxation": {"source": "a measured one from the Crystallography Open Database", "space_group": "Cmce", "cell": {"a": 12.051, "b": 14.034, "c": 5.908}, "sites": [["Na", "8e", 0.25, 0.1794, 0.25], ["Na", "8f", 0, 0.1771, 0.7181], ["Li", "8d", 0.3809, 0, 0], ["Ga", "8d", 0.1317, 0, 0], ["As", "8e", 0.25, 0.394, 0.25], ["As", "8f", 0, 0.106, 0.2155]]}}, "notes_on_the_results": {"notes": ["Through its 5 As, each Na shares edges with 8 Na, 2 Li and 2 Ga, and corners with 4 Na (Na–As–Na 143 to 145°), 6 Li and 6 Ga. Through its 4 As, Li shares edges with 4 Na, 1 Li and 3 Ga, and corners with 12 Na, 2 Li (Li–As–Li 110°) and 2 Ga. Through its 4 As, Ga shares edges with 4 Na, 3 Li and 1 Ga, and corners with 12 Na, 2 Li and 2 Ga (Ga–As–Ga 108°).", "The formation energy is relative to bcc Na, bcc Li, α-Ga and black As (not its usual form).", "The relaxed crystal is itself among the listed phases, one from the Materials Project, and the Materials Project or the COD lists a sample in its space group.", "No moments survive from a start with parallel spins.", "The band gap is direct, at Γ."]}, "run_times": {"relaxation_and_ground_state": ["r²SCAN single point, 2 runs (24 atoms): 25 s (72 k-points) and 36 s (24 k-points, spin-polarised) on 4 vCPUs (AMD EPYC).", "r²SCAN relaxation (24 atoms, 24 k-points, 4 steps): 9 s on 16 vCPUs (AMD EPYC).", "r²SCAN single point with band energies (24 atoms, 24 k-points, bands at 48 k-points): 16 s on 16 vCPUs (AMD EPYC).", "r²SCAN single point with band energies, 2 runs (24 atoms, 24 k-points): 15 s (bands at 7 k-points) and 22 s (bands at 9 k-points) on 4 vCPUs (AMD EPYC).", "Together these used 13 vCPU-minutes."]}}